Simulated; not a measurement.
{"formula": "NaAgPuBr6", "space_group": "P-31c", "property": "relaxed structure and formation energy", "method": {"name": "r²SCAN+U (U = 1 eV on Pu)", "program": "dft", "known_error": "On 18 oxides and halides of Np and Pu in our tests, each left out of the fit of its elements' energies, it missed measured formation enthalpies by 0.04 eV per atom on average, but, partly against estimated enthalpies, it put some halides 0.05 to 0.27 too low."}, "notes": ["A learned potential took the relaxation's first steps, and DFT finished it. No distortion of lower symmetry was looked for, except any that an order of spins or orbitals brings, so the crystal may be unstable against one.", "The values with spin–orbit coupling rest on a further run, with no atom moved and the spins started along c. All the others leave it out.", "The hull is built from a list of measured and predicted phases of these elements, in the same method. Most of those were relaxed by a learned potential and then loosely by DFT, which in a few left the potential's cell as it was.", "The energies of the metals with a U, and of O₂, F₂ and Cl₂, each have a shift that is fitted to measured formation enthalpies.", "The density takes Pu's mass number as 244.", "The formation energy is relative to bcc Na, fcc Ag, Pu's fitted energy and solid Br₂.", "Our list of phases has no other structure of this formula, so none was compared.", "The moments on plutonium are the spins alone, without the orbital moment, which opposes the spin and is usually as large or larger. The real moments on plutonium, and their order, may be quite different, or they may vanish. With five 5f electrons plutonium's real moment is about 1 μB at most, and with six it is zero, so a larger spin here doesn't mean a larger real moment.", "Plutonium has no stable isotope, so this crystal is radioactive.", "The formation energy isn't corrected for spin–orbit coupling.", "In our tests on NpO₂ and PuO₂, the gap in r²SCAN+U was 0.9 to 1.4 eV too narrow (against the measured gaps in McCleskey et al., J. Appl. Phys. 113, 013515, 2013).", "r²SCAN+U can choose the wrong magnetic order, or give one to a crystal that really has none."], "caution": "Some of these results are doubtful; see the notes after them.", "values": {"formation_energy_eV_per_atom": -1.38, "energy_above_hull_meV_per_atom": 17, "band_gap_eV": 0.71, "gap_is_direct": false, "least_direct_gap_eV": 0.75, "density_g_per_cm3": 5.05, "volume_Å3_per_atom": 31.2, "magnetic_order": "ferromagnetic", "kind_of_order_is_decided_in_this_method": false, "net_moment_μB_per_formula_unit": 4.0, "band_gap_with_spin_orbit_eV": 0.89, "dimensions_of_bonding": 3, "is_polar": false, "nearest_neighbours_Å": {"Pu–Br": 2.77, "Ag–Br": 2.88, "Na–Br": 2.95}, "neighbours": {"Na": "6 Br at 2.95 Å [NaBr₆ octahedron, angles 85 to 92°]", "Ag": "6 Br at 2.88 Å [AgBr₆ octahedron]", "Pu": "6 Br at 2.77 Å [PuBr₆ octahedron]", "Br": "1 Pu at 2.77 Å, 1 Ag at 2.88 Å and 1 Na at 2.95 Å"}, "lowest_mixture_of_other_formulas": [{"formula": "Na2PuBr6", "space_group": "Pnnm", "share_of_atoms": 0.5, "formation_energy_eV_per_atom": -1.694, "structure_is_from": "Alexandria"}, {"formula": "Ag2Br3", "space_group": "Cm", "share_of_atoms": 0.278, "formation_energy_eV_per_atom": -0.392, "structure_is_from": "Alexandria"}, {"formula": "PuBr3", "space_group": "C2/m", "share_of_atoms": 0.222, "formation_energy_eV_per_atom": -1.983, "structure_is_from": "the Materials Project"}], "energy_above_that_mixture_meV_per_atom": 17}, "structure": {"cell": {"a": 7.096, "c": 12.877}, "sites": [["Na", "2c", "1/3", "2/3", 0.25], ["Ag", "2b", 0, 0, 0], ["Pu", "2d", "2/3", "1/3", 0.25], ["Br", "12i", 0.0194, 0.3485, 0.6232]], "relaxed_in": "r²SCAN+U (U = 1 eV on Pu)", "before_relaxation": {"source": "a calculated one from the Alexandria database", "space_group": "P-31c", "cell": {"a": 7.219, "c": 12.8}, "sites": [["Na", "2c", "1/3", "2/3", 0.25], ["Ag", "2b", 0, 0, 0], ["Pu", "2d", "2/3", "1/3", 0.25], ["Br", "12i", 0.0229, 0.3485, 0.6246]]}}, "notes_on_the_results": {"notes": ["Through its 6 Br, Na shares edges with 3 Pu, and corners with 6 Ag. Through its 6 Br, Ag shares corners with 6 Na and 6 Pu. Through its 6 Br, Pu shares edges with 3 Na, and corners with 6 Ag.", "The magnetic order is undecided, since the lowest states are too close to rank with confidence. The spins lie 7.1 Å or more apart and hardly couple, so they would be paramagnetic at all but the lowest temperatures.", "Occupations of the f shells' natural orbitals, out of 1 for each spin, with U = 1 eV on Pu: Pu, majority 0.99 × 4, 0.23 × 2, 0.14 and minority 0.10 × 2, 0.09, 0.03 × 3, 0.00. These 5f orbitals are found without spin–orbit coupling, which would mix them, so the real states are combinations of them.", "The electrons with a U may settle in several states, and this is the lowest that a search found in this cell.", "The band gap is indirect, from M to Γ. Both edges of the gap belong to the majority spin. The least direct gap within one spin lies at M."]}, "run_times": {"relaxation_and_ground_state": ["The learned potential PET-OMat, first guess at the structure, which DFT may not use (18 atoms): 8 s on 4 vCPUs (AMD EPYC).", "r²SCAN+U single point, 6 runs (18 atoms, spin-polarised): from 36 s (12 k-points, light settings) to 2.0 min (32 k-points) on 4 vCPUs (Intel Xeon), summing to 7.2 min.", "r²SCAN+U single point, 8 runs (spin-polarised): from 39 s (36 atoms, 16 k-points, light settings) to 3.1 min (36 atoms, 54 k-points) on 16 vCPUs (Intel Xeon), summing to 11 min.", "r²SCAN+U search for the lowest filling of the orbitals, 2 runs (18 atoms, 2×2×2 k-mesh, spin-polarised, light settings): 37 to 54 s each on 4 vCPUs (Intel Xeon).", "r²SCAN+U relaxation (18 atoms, 48 k-points, spin-polarised, 6 steps): 2.8 min on 16 vCPUs (Intel Xeon).", "r²SCAN+U single point with band energies, 3 runs (18 atoms, spin-polarised): from 49 s (32 k-points, bands at 11 k-points) to 2.2 min (108 k-points, bands at 51 k-points) on 16 vCPUs (Intel Xeon), summing to 3.9 min.", "r²SCAN+U+SOC single point with band energies, 2 runs (18 atoms, 32 k-points): 6.0 min (bands at 11 k-points) and 24 min (with a search for the band edges over many further k-points) on 16 vCPUs (Intel Xeon).", "Together these used 13 vCPU-hours."]}}